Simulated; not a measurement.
{"formula": "BaSr3Mg8", "space_group": "R3m", "property": "relaxed structure and formation energy", "method": {"name": "r²SCAN", "program": "dft", "known_error": "On alloys and other crystals with few anions or none in our tests, it missed measured formation enthalpies by 0.05 eV per atom and volumes by 1.5% on average. Its competing phases and elements may have used any of our builds. Put on one zero, their energies agreed within 0.13 meV per atom in nine of ten, but about one magnetic run in fifty ended in another state."}, "notes": ["A learned potential took the relaxation's first steps, and DFT finished it. No distortion of lower symmetry was looked for, except any that an order of spins or orbitals brings, so the crystal may be unstable against one.", "The hull is built from a list of measured and predicted phases of these elements, in the same method. Most of those were relaxed by a learned potential and then loosely by DFT, which in a few left the potential's cell as it was.", "The states at the Fermi level are averaged over about 0.1 eV.", "A label such as Sr1 counts that element's sites, in the structure's order.", "The formation energy is relative to bcc Ba, fcc Sr (ferromagnetic in r²SCAN, unlike the real metal; the moments lower that metal by about 8 meV per Sr atom) and hcp Mg.", "Our list of phases has no other structure of this formula, so none was compared."], "structure": {"cell": {"a": 6.482, "c": 31.766}, "sites": [["Ba", "3a", 0, 0, 0], ["Sr", "3a", 0, 0, 0.1252], ["Sr", "3a", 0, 0, 0.4996], ["Sr", "3a", 0, 0, 0.6242], ["Mg", "3a", 0, 0, 0.3119], ["Mg", "3a", 0, 0, 0.8125], ["Mg", "9b", 0.166, 0.834, 0.3967], ["Mg", "9b", 0.1674, 0.8326, 0.8946]], "relaxed_in": "r²SCAN", "before_relaxation": {"source": "a calculated one from the Alexandria database", "space_group": "R3m", "cell": {"a": 6.478, "c": 31.775}, "sites": [["Ba", "3a", 0, 0, 0], ["Sr", "3a", 0, 0, 0.1255], ["Sr", "3a", 0, 0, 0.4998], ["Sr", "3a", 0, 0, 0.6244], ["Mg", "3a", 0, 0, 0.312], ["Mg", "3a", 0, 0, 0.8127], ["Mg", "9b", 0.1658, 0.8342, 0.3968], ["Mg", "9b", 0.1674, 0.8326, 0.8946]]}}, "values": {"formation_energy_eV_per_atom": -0.1, "energy_above_hull_meV_per_atom": 7, "cohesive_energy_eV_per_atom": 1.86, "band_gap_eV": 0.0, "states_at_fermi_level_per_eV_per_atom": 0.82, "unenhanced_sommerfeld_coefficient_mJ_per_K2_per_mol_of_atoms": 1.93, "density_g_per_cm3": 2.56, "volume_Å3_per_atom": 32.11, "magnetic_order": "none", "dimensions_of_bonding": 3, "is_polar": true, "nearest_neighbours_Å": {"Mg–Mg": 3.21, "Sr–Mg": 3.76, "Ba–Mg": 3.8}, "neighbours": {"Ba": "12 Mg (3 at 3.80, 6 at 3.82 and 3 at 3.84 Å) and 4 Sr at 3.98 Å", "Sr1": "12 Mg (3 at 3.76, 6 at 3.79 and 3 at 3.80 Å), 3 Sr at 3.96 Å and 1 Ba at 3.98 Å", "Sr2": "12 Mg (3 at 3.76, 6 at 3.79 and 3 at 3.80 Å) and 4 Sr at 3.96 Å", "Sr3": "12 Mg (3 at 3.80, 6 at 3.81 and 3 at 3.85 Å), 1 Sr at 3.96 Å and 3 Ba at 3.98 Å", "Mg1": "6 Mg (3 at 3.25 and 3 at 3.28 Å), 3 Sr at 3.80 Å and 3 Ba at 3.80 Å [icosahedron]", "Mg2": "6 Mg (3 at 3.21 and 3 at 3.22 Å) and 6 Sr at 3.80 Å [icosahedron]", "Mg3": "6 Mg at 3.22 to 3.28 Å, 4 Sr (1 at 3.76, 2 at 3.79 and 1 at 3.85 Å) and 2 Ba at 3.82 Å [icosahedron]", "Mg4": "6 Mg at 3.21 to 3.26 Å, 5 Sr (1 at 3.76, 2 at 3.79 and 2 at 3.81 Å) and 1 Ba at 3.84 Å [icosahedron]"}, "lowest_mixture_of_other_formulas": [{"formula": "SrMg2", "space_group": "P6_3/mmc", "share_of_atoms": 0.75, "formation_energy_eV_per_atom": -0.111, "structure_is_from": "the Materials Project"}, {"formula": "BaMg2", "space_group": "P6_3/mmc", "share_of_atoms": 0.25, "formation_energy_eV_per_atom": -0.097, "structure_is_from": "the Materials Project"}], "energy_above_that_mixture_meV_per_atom": 7}, "notes_on_the_results": {"notes": ["The relaxed crystal is itself among the listed phases, one from Alexandria.", "No moments survive from a start with parallel spins."]}, "run_times": {"relaxation_and_ground_state": ["The learned potential PET-MAD, first guess at the structure, which DFT may not use (12 atoms): 17 s on 4 vCPUs (Intel Xeon).", "r²SCAN single point, 4 runs (12 atoms): from 11 s (108 k-points, light settings) to 41 s (36 k-points, spin-polarised) on 4 vCPUs (AMD EPYC), summing to 1.8 min.", "r²SCAN relaxation (12 atoms, 108 k-points, 4 steps): 10 s on 16 vCPUs (AMD EPYC).", "r²SCAN single point with band energies (12 atoms, 108 k-points, bands at 68 k-points): 14 s on 16 vCPUs (AMD EPYC).", "Together these used 15 vCPU-minutes."]}}